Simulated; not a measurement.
{"fragment": "O", "formula": "O", "face": "tetragonal WSi₂(112)", "about": "Part of a network of reactions for the thermal atomic layer deposition of WSi2 on itself. The slab was cut from the crystal at rev-vdW-DF2's lattice (a = 3.226, c = 7.858 Å), and is 8.4 Å thick, with its lowest 57% of atoms held and Si outermost. In rev-vdW-DF2 it had the lowest surface energy of 19 endings of 9 low-index faces that aren't polar, each in its smallest cell, at chemical potentials midway between those of the film's equilibria with its two neighbouring solids. In rev-vdW-DF2's tests of this slab with Cl, CO and an adatom, a finer k-mesh than the energies' moved an energy of adsorption by up to 0.005 eV (0.3%), a wider cell (where the site was the same) by 0.04 eV (2.4%), and more held layers by 0.09 eV (5.5%), where the percentages are of those energies' mean size. Its outer atoms shift off their symmetric places, in patterns that lie within 0.02 eV a cell of one another. The film is taken to be this form of the crystal, though it may grow in another, or be amorphous.", "method": "Plane-wave PAW DFT. rev-vdW-DF2 made the structures and vibrations, from starts that learned potentials proposed, and r²SCAN+rVV10, optB88-vdW and RPBE are single points on those structures. optB88-vdW is close kin to rev-vdW-DF2, so their agreement shows little, and RPBE has no dispersion, so it binds large fragments too weakly. A star marks what is adsorbed. Each fragment is alone in its cell on a clean face, where a film that grows is crowded and rough. Energies are electronic, with no zero-point energy unless they say so. The slab is W24Si60, with its lowest 48 atoms held, in a cell of 1.24 nm² by 22.5 Å, with a dipole correction. Its k-mesh is 2×2 shifted for structures and 3×3 for energies, which are extrapolated from a Gaussian smearing of 0.2 eV. Each energy had a search for lower electronic states. rev-vdW-DF2's also tested for a magnet, and the other methods have spin only where it found one. Free molecules and solids were relaxed in rev-vdW-DF2 too, in cells and meshes of their own, and each method has one cutoff for them and the slab. Atoms count as bonded within 1.22 times the sum of their covalent radii plus 0.1 Å, and hollows of different stacking aren't told apart. Wavenumbers are with the slab held still, so by the reduced mass the stretch of a bond to one of its atoms is too low, by up to about half where that atom is much the lighter.", "search": "The learned potential PET-MAD relaxed 32 starts, which were made by docking it at random sites. Another learned potential relaxed 48 more starts. DFT relaxed 2 of the proposed structures.", "known_errors": ["Against 9 binding energies of H, O and small molecules on Ru, Rh and Ir, derived from measurements, the mean absolute error was 0.33 eV (29% of the mean size) in rev-vdW-DF2, 0.49 (43%) in r²SCAN+rVV10, 0.33 (29%) in optB88-vdW and 0.29 (25%) in RPBE. In rev-vdW-DF2, all of them were too strong. RPBE's error is mostly that of NH₃ and two alkanes, which it binds too weakly or not at all. In rev-vdW-DF2, 7 differences between them of over 0.2 eV (0.61 on average) were 25% off, and 100% had the right sign. So rev-vdW-DF2 missed our pass mark (0.2 eV and 25%, with differences under 50% off and 85% right in sign). Trends between faces are barely tested. No measured case had a halogen, a precursor or a large ligand, or was on Mo or a compound.", "A random 75 early fragments were searched again, about three times as hard and from another seed. In rev-vdW-DF2 that found a state over 0.1 eV lower (3% of a mean formation energy) in 6 of them, by at most 0.8 eV. The larger ones among them had had about 50 to 65 starts on PET-MAD, where later ones have 112."], "formation_energy_eV": {"reaction": "H2O(g) → O* + H2(g)", "rev-vdW-DF2": -0.95, "r²SCAN+rVV10": -1.07, "optB88-vdW": -1.07, "RPBE": -0.55, "range": "0.52 eV, 57% of their mean size (0.12 eV without RPBE)", "signs": "agree"}, "in_rev-vdW-DF2": {"bonded": "O to 2 Si", "bonds_to_the_slab_Å": {"O1–Si(s)": [1.71, 1.72]}, "bader_charge_e": -1.62, "work_function_eV": {"clean": 4.63, "with_it": 4.65}, "largest_move_of_a_slab_atom_Å": 0.53, "wavenumbers_cm-1": "196 509 580", "poses_and_their_eV_above_it_on_the_structures_mesh": [["O to 2 Si", 0.0], ["O to 2 Si and 1 W", 0.08]], "structure_Å": "O1 0.00 0.00 0.78; Si(s) -1.20 -0.48 -0.35; Si(s) 1.31 -0.78 0.01"}, "doubts": ["Some of these results are doubtful; see the notes after them."], "notes_on_the_results": {"doubts": ["It moves distant atoms of the slab by up to 0.49 Å, so its energy may include a change of the face itself."]}, "run_times": ["a search for a fragment's poses with the learned potential PET-MAD (85 atoms): 50 s on 16 vCPUs (AMD EPYC).", "relaxations with a learned potential, and not DFT (85 atoms): 3 s on one shared H100.", "rev-vdW-DF2 relaxation of a slab, 3 runs (84 to 85 atoms): 26 to 44 s each on 16 vCPUs (AMD EPYC).", "rev-vdW-DF2 single point on a slab, with a search for lower electronic states, 4 runs (84 to 85 atoms): 18 to 300 s each on 16 vCPUs (AMD EPYC).", "r²SCAN+rVV10 single point on a slab, with a search for lower electronic states, 2 runs (84 to 85 atoms): 68 to 74 s each on 16 vCPUs (AMD EPYC).", "optB88-vdW single point on a slab, with a search for lower electronic states, 2 runs (84 to 85 atoms): 23 to 25 s each on 16 vCPUs (AMD EPYC).", "RPBE single point on a slab, with a search for lower electronic states, 2 runs (84 to 85 atoms): 18 to 20 s each on 16 vCPUs (AMD EPYC).", "rev-vdW-DF2 force constants of an adsorbate by finite differences in the DFT code (85 atoms): 57 s on 16 vCPUs (AMD EPYC)."]}